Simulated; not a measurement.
{"formula": "TeS7Cl2", "space_group": "Pnma", "property": "refractive index and optical absorption", "method": {"name": "r²SCAN+rVV10 by independent particles, moved to HSE06's gap, without excitons, local fields, phonons or spin–orbit coupling", "program": "dft", "known_error": "In our tests on three crystals of molecules or rare-gas atoms the refractive index was 6 to 9% too high, partly because their relaxed cells are denser than the measured ones."}, "notes": ["Local fields, which are strong in a molecule or a molecular ion, would lower the index most along its bonds, and can halve the birefringence. If p, d or f levels of Te form a band edge, spin–orbit coupling mixes them, which can brighten a weak or forbidden transition, though not one that parity forbids.", "The onsets rest on HSE06's gap, which is too narrow in such crystals, and leave out excitons, which lower a real edge and so take back much of that error, or reverse it. In our two tests, that gap lay 0.3 and 0.4 eV above the measured edge of absorption.", "Coordinates of k are in the reciprocal axes of the conventional cell.", "The remaining notes are on the crystal's structure and ground state.", "In a crystal of molecules, the gap in r²SCAN+rVV10 was typically 35 to 45% narrower than by G₀W₀ in our tests."], "caution": "Some of these results are doubtful; see the notes after them.", "structure": {"cell": {"a": 8.918, "b": 8.81, "c": 13.397}, "sites": [["Te", "4c", 0.1759, 0.25, 0.0961], ["S", "4c", 0.2459, 0.25, 0.7322], ["S", "8d", 0.1399, 0.564, 0.2845], ["S", "8d", 0.1757, 0.534, 0.5289], ["S", "8d", 0.2379, 0.5375, 0.8986], ["Cl", "4c", 0.0051, 0.25, 0.9555], ["Cl", "4c", 0.4051, 0.25, 0.2092]], "relaxed_in": "r²SCAN+rVV10", "starting_structure": "a calculated one from the Materials Project"}, "values": {"refractive_index_at_long_wavelengths": 2.36, "electronic_permittivity": 5.59, "refractive_index_at_589_nm": 2.54, "refractive_index_at_589_nm_by_polarisation": {"along a": 2.27, "along b": 2.59, "along c": 2.75}, "birefringence_at_long_wavelengths": 0.384, "birefringence_at_589_nm": 0.483, "abbe_number": 8.8, "onset_of_direct_absorption_at_1_per_μm_eV": 3.05, "onset_above_band_gap_eV": 0.05, "onset_of_direct_absorption_at_10_per_μm_eV": 3.28, "direct_absorption_at_589_nm_per_μm": 0, "efficiency_of_an_ideal_solar_cell_0.5_μm_thick_by_direct_absorption_percent": 4.0}, "ground_state": {"method": "r²SCAN+rVV10", "program": "dft", "energy_above_hull_meV_per_atom": 0, "magnetic_order": "none"}, "notes_on_the_results": {"notes": ["Every transition is moved up by 0.66 eV, which makes the least direct gap 3.01 eV, as in HSE06. That is also its band gap, to within 0.02 eV.", "The transition across r²SCAN+rVV10's least direct gap, at a point near k = (0, 0, 0.21), is weak: its Kane energy 2|p|²/m is 0.18 eV, as a mean over polarisations (0.00 along a, 0.00 along b and 0.53 along c). The first transition at that point whose mean Kane energy is 1 eV or more lies 0.43 eV higher.", "The polarisations' onsets lie close together: their spread, from where one reaches 1 per μm to where all do, is 0.07 eV.", "Up to 10 eV, the mean ε₂, smoothed by 0.1 eV, has peaks of 7.0 at 3.7 eV and 6.6 at 5.6 eV.", "Sunlight (AM1.5G) offers 1.9 mA/cm² above the band gap of 3.00 eV, of which a film 500 nm thick on a mirror, with no reflection at its front, absorbs 1.6. With only the radiative loss of a perfect absorber with that gap, a film's efficiency would be 4.0%.", "Spin–orbit coupling, which is left out, narrows the least direct gap by 0.07 eV, and may move the onsets by as much.", "The remaining notes are on the crystal's structure and ground state.", "Learned potentials relaxed some other structures of this formula and put them higher, and DFT didn't calculate them, so one may still be lower."]}, "run_times": {"this_property": ["HSE06 single point with band energies (40 atoms, 4 k-points, bands at 6 k-points): 31 s on 32 vCPUs (Intel Xeon).", "r²SCAN+rVV10 single point with independent-particle optics (40 atoms, 24 k-points, 12-point k-mesh for the optics, 332 bands, k·p interpolation between the k-points): 3.1 min on 16 vCPUs (Intel Xeon).", "r²SCAN+rVV10 single point with independent-particle optics (40 atoms, 24 k-points, 1 k-point for the optics, 70 empty bands): 63 s on 16 vCPUs (Intel Xeon).", "Together these used 84 vCPU-minutes."]}}